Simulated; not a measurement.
{"film": "RhAl", "face": "RhAl(110)", "precursor": "RhCl3", "co_reactants": ["AlCl3", "H2"], "about": "A calculated cycle of thermal atomic layer deposition (ALD), in growth on one face of the film itself, so it says nothing of nucleation on another material. Its values are calculated, and use a measurement only where they say so. The precursor and the process may never have been tried, and volatility wasn't calculated. * marks an adsorbed species, (g) a gas and (s) a solid. Formulas show which atoms are joined, and no multiple bonds.", "caveat": "In rev-vdW-DF2's tests of this slab with Cl, CO and an adatom, a finer k-mesh than the energies' moved an energy of adsorption by up to 0.04 eV (2.3%), a wider cell (where the site was the same) by 0.009 eV (0.5%), and more held layers by 0.06 eV (3.7%), where the percentages are of those energies' mean size.", "series": ["Thermal ALD on RhAl(110) with AlCl3 and then H2, in which the metal's precursor changes", "Thermal ALD on RhAl(110) from RhCl3, in which the co-reactant changes", "Thermal ALD from RhCl3 and AlCl3 and then H2, in which the film or its face changes"], "conditions": "RhCl3 at 10 Pa for 2 s, then AlCl3 at 100 Pa for 10 s, then H2 at 100 Pa for 10 s, each followed by 5 s in vacuum. Single RhCl3 units are in equilibrium with larger molecules, which are taken to land as such units with no barrier. Single AlCl3 units are in equilibrium with larger molecules, which are taken to land as such units with no barrier.", "method": {"slab": "The slab was cut from the crystal at rev-vdW-DF2's lattice (a = 2.990 Å), and is 6.4 Å thick, with its lowest 50% of atoms held and Al and Rh outermost. In rev-vdW-DF2 it had the lowest surface energy of 8 endings of 5 low-index faces that aren't polar, each in its smallest cell, at chemical potentials midway between those of the film's equilibria with its two neighbouring solids.", "dft": "Plane-wave PAW DFT in our DFT code. Each adsorbed fragment and each step was calculated alone on a slab about 11 to 14 Å wide. Learned potentials proposed poses and paths, and rev-vdW-DF2 gave the structures and the adsorbates' harmonic vibrations. r²SCAN+rVV10, optB88-vdW and RPBE are single points on those. optB88-vdW is close kin to rev-vdW-DF2, so their agreement shows little. RPBE has no dispersion, and can leave a molecule unbound on those structures, which acts as a false barrier to its landing, so its kinetics means little for bulky precursors.", "network": "The steps were listed by rule: the loss of each ligand, the scissions of small fragments, chosen transfers of H and of ligands, and the ways to volatile products. A step outside that list may be faster. A metal complex or silane that any of our cycles doses is taken only in the pose in which it lands, even where a step makes it on the face. Some have a form that is lower by 0.2 to about 2 eV, so such a step can be far too slow. The co-reactant by itself runs on all this cycle's steps, which depend on the precursor's ligands, so its own deposit, and whether growth counts as self-limited, can differ greatly between cycles on one face.", "rates": "Harmonic transition-state theory, on the adsorbates' own modes less a saddle's lowest, with those under 50 cm⁻¹ raised to that, and ideal gases with their full entropy. There's no tunnelling, and equivalent paths count once. Diffusion and a molecule's landing in its adsorbed state are assumed to have no barrier. An atom joins or leaves a solid, with no barrier, as a bare adatom. On a flat face a lone one usually lies well above the solid, so the last ligand may leave more easily at a real step or island. A metal atom can also do so with one of the face's O, as at a kink, and in a further run with one halogen. Either can give etching, which may or may not be real. Where DFT's layers of a compound film's own elements, or of Al or Zn, gather into islands, atoms also pass straight between those and the solids, which can speed etching as well as growth, though a step's values are a lone adatom's. Other atoms first have to leave theirs.", "simulation": "Our own mean-field rate equations, with 15 sites a nm² and nothing fitted to measurements, ran from the clean face for up to 100 cycles. Residues can go on building up for thousands, so even a growth that isn't marked as still changing may later fall, or stop. By-products never return, one with a metal, Si or B but no C or H leaves no faster than its vapour pressure in that functional allows (where it isn't also a reactant, and the calculated solids and 100 Pa of O2 can make it up; RPBE's is often many powers of ten above the others', and can give false etching), and the face keeps its structure. In a cycle, residues stay on top and block the face, and a solid that their chemical potentials favour is only noted. The precursor was also run by itself, on the steps that all its cycles on this face share, and once more with its metal's carbides, nitrides, oxides and phosphides free to grow and one atomic layer of the film within reach. Any carbon of its own can also become graphite, with no barrier, in a third such run, and in no other. In those three its own O, and its N except on a nitride, are crowded as its other fragments are. No other solid has a surface of its own, so the model can miss the growth of an oxide that ends a real window. The cycles ended sooner only where they repeated exactly, or were very slow to integrate. Any others are marked as still changing if their deposit varied by over 5% plus 0.005 atoms a nm² in the last 30, unless they swing. A swing's mean can depend on the time steps. The metal and each calculated compound of the film's two elements can grow, with no barrier to nucleation or to mixing, though a bare metal atom reaches a compound only through its pure solid, and one atomic layer of the earlier film can react in each cycle, or in the whole of a reactant's run by itself. Many windows rest on that depth. Bare foreign adatoms that are under 1e-20 a site name no solid, unless the face also holds islands of them, or bare carbon chains.", "crowding": "A fragment's binding weakens as in DFT's layers of it, or of one with the same two or more atoms other than H, and steeply beyond the densest, which a small cell can make too sharp for a large ligand. Any other, and NH3, is raised by the layer's spreading pressure times its van der Waals footprint, and if it's volatile by at most its binding. Any attraction in DFT's layers is left out, unless single atoms gather into islands. A gas with a calculated vapour pressure counts as volatile above 1e-4 Pa, a sharp switch that can itself start or stop the growth. Only this cycle's own layers lend their curves, so another cycle on this face may crowd the same fragment differently. A molecule that may lie on top of the layer takes almost no room, so one that evaporates slowly can pile up past a layer. A metal complex's saddle is raised as its reactants are, and any other by the mean of its two sides. There are no hydrogen bonds between unlike species, so NH3 and H2O are hindered too much. In 5678 of our rev-vdW-DF2 calculations of a fragment or a saddle in a layer of another, made after this rule was chosen, the mean rise was 0.52 eV, and 0.80 eV by this rule, whose mean error was 0.50 eV (77% of the rises' mean size). 40% of those layers were of O, CO, Cl or F, and 75% on pure metals. A full layer can jam, since a step's products need their whole size in it, which can give a false lack of growth. Growth can be very sensitive to those sizes: making one residue 7% smaller cut one cycle's a hundredfold, and giving fragments that differ only in H their own sizes, in place of one, moved some onsets by over 200 K, in several functionals alike. The model also assumes that H crowds only H, that bare metal atoms crowd only each other, that a co-reactant's own O, N, halogen, Si, B, Al or Zn species crowd only each other (but for O beside a halide or oxide precursor), and that all the rest crowd each other. In DFT's layers those groups do crowd each other. The assumption stands in for a real layer's defects and for reactions on top of it, so the groups' amounts can add up to more than a real face holds. One further run has a single group."}, "checks_against_measurements": ["This model missed our pass mark against published processes (70% of each outcome right, and temperatures within 50 K, better than guessing their median and 75% in order). So did an earlier version, whose cases guided its changes. It ran at its own doses, on flat faces, and is fitted to no case, but wasn't built blind to any. Growth counted, self-limited or not, at any temperature that the paper tried, unless one foreign solid stayed favoured. The figures are rev-vdW-DF2's. Its new cases are too few for a pass. Of 6 processes that grew the metal, it grew it in 3, but all of those are just old cases with one more dose. In 6 that grew an oxide or a nitride, it grew no metal, but nothing else either. For 7 precursors, its temperatures of decomposition were a mean 219 K from the published ones (42% of the absolute temperature; +162 K with its sign), or 120 K (23%; +40 K) if their carbon can become graphite, against 85 K for guessing their median. Many of the published ones are only upper bounds, and one is disputed. On the old cases, which are no test of the changes, it grew the metal in 19 of the 24 that did (RPBE in 4, and rev-vdW-DF2 in 2 if every adsorbate crowds every other), and wrongly in 3 of the 11 that didn't. It was off by 78 K (16%; +58 K) in 18 lowest reported temperatures of growth, against 47 K for guessing, and by 267 K (50%; +255 K) in 8 of decomposition, or 126 K (24%; +37 K) with graphite, against 86 K. Temperatures outside 50 to 650 °C count as those ends, and without graphite 9 of the 15 precursors didn't decompose below 650 °C. Most of the processes that grew the metal burn the ligands of Ru, Rh or Ir, and none confirms the model's growth from a chloride, or of a silicide or an aluminide.", "Against the tabulated enthalpies of 26 whole reactions of 12 precursors (halides, carbonyls and RuO₄), for each molecule of precursor, the mean absolute error was 1.57 eV (47% of the mean size) in rev-vdW-DF2, 1.59 (47%) in r²SCAN+rVV10, 1.94 (57%) in optB88-vdW and 1.76 (52%) in RPBE. Every one was too far uphill in every method, so the methods' spread doesn't show this error. VASP repeated three of them in all but RPBE, and was a further 0.05 to 0.36 eV uphill (2% to 13% of the error). In rev-vdW-DF2, 93 differences between them of over 0.3 eV (5.1 on average) were 15% off, and 95% had the right sign. So rev-vdW-DF2 missed our pass mark (0.5 eV and 15%). For 3 that burn two precursors' ligands, the mean absolute error was 5.53 eV (8.9% of the mean size) in rev-vdW-DF2, 4.46 (7.1%) in r²SCAN+rVV10, 5.67 (9.1%) in optB88-vdW and 4.88 (7.8%) in RPBE. So rev-vdW-DF2 missed our pass mark (the same).", "Against 15 barriers of small molecules on Ru, Rh, Ir and NiAl, derived from measurements (three are those of functionals that match molecular beams, one of them RPBE), the mean absolute error was 0.41 eV (46% of the mean size) in rev-vdW-DF2, 0.50 (55%) in r²SCAN+rVV10, 0.35 (39%) in optB88-vdW and 0.16 (18%) in RPBE. On average rev-vdW-DF2 put the 7 from the gas 0.56 eV (77%) too low, the 5 splittings on the surface 0.29 eV (31%) too low and the 3 recombinations 0.28 eV (22%) too high. In rev-vdW-DF2, 29 differences between them of over 0.2 eV (0.87 on average) were 58% off, and 86% had the right sign. So rev-vdW-DF2 missed our pass mark (0.2 eV and 25%, with differences under 50% off and 85% right in sign). RPBE met it. Trends between faces are barely tested. No measured case had a halogen, a precursor or a large ligand, or was on Mo or a silicide.", "Against 9 binding energies of H, O and small molecules on Ru, Rh and Ir, derived from measurements, the mean absolute error was 0.33 eV (29% of the mean size) in rev-vdW-DF2, 0.49 (43%) in r²SCAN+rVV10, 0.33 (29%) in optB88-vdW and 0.29 (25%) in RPBE. In rev-vdW-DF2, all of them were too strong. RPBE's error is mostly that of NH₃ and two alkanes, which it binds too weakly or not at all. In rev-vdW-DF2, 7 differences between them of over 0.2 eV (0.61 on average) were 25% off, and 100% had the right sign. So rev-vdW-DF2 missed our pass mark (0.2 eV and 25%, with differences under 50% off and 85% right in sign). Trends between faces are barely tested. No measured case had a halogen, a precursor or a large ligand, or was on Mo or a compound."], "this_network": {"fragments": 20, "steps": {"with a saddle": 21, "with no saddle on their lowest proposed path": 2, "with an estimated top": 3, "dropped, since a fragment of theirs falls apart by itself": 1}, "layers": 5}, "how_steps_are_given": "Each functional's list is the reaction energy and the barrier (electronic, in eV), and log10 of the rate constant per second at 200, 300 and 400 °C. All are for the bare face, and count from reactants that lie apart, so crowding changes them. A rate is the constant times each reactant's coverage, and a landing's is for one site at its dose's pressure. The bonds and the prefactor are rev-vdW-DF2's, and the prefactor goes with the electronic barrier at 300 °C. The lists of fastest steps rank only scissions, chosen transfers and desorption, and not additions or most other reverse steps, which may be faster.", "cycle": {"simulation": "rev-vdW-DF2's at 75 °C", "outcome": "self-limited growth, off the film's composition", "its last cycle's balance for each Rh atom, to two figures, without traces but with side reactions, which an endless supply of gas can make huge": "0.5 [RhCl3]2(g) + 1.5 H2(g) → Rh(s) + 0.046 AlCl3(g) + 3 HCl(g)", "route": "One closed route along that cycle's net flows, for one unit of Rh. Others run beside it, so its net reaction needn't be the balance. On balance this route takes up no AlCl3.", "net": {"reaction": "1/2 [RhCl3]2(g) + 3/2 H2(g) → Rh(s) + 3 HCl(g)", "electronic energy, and free energy at 200, 300 and 400 °C with each gas at 1 bar, in eV": {"rev-vdW-DF2": [-1.7, -2.31, -2.44, -2.56], "r²SCAN+rVV10": [-1.63, -2.24, -2.37, -2.49], "optB88-vdW": [-1.5, -2.11, -2.24, -2.36], "RPBE": [-1.59, -2.21, -2.33, -2.46]}, "agreement": "The functionals agree on the sign at 300 °C, where they differ by up to 0.20 eV, or 9% of its mean size.", "by_other_methods": {"about": "Enthalpy at 298 K, partly from measurement. The gases and the solid's free atoms are in each method, in Gaussians, with rev-vdW-DF2's vibrations. The atoms condense by their elements' measured enthalpies of sublimation (CRC Handbook, 2000), and a compound forms from its elements in rev-vdW-DF2. It has no spin–orbit coupling, whose lowering of a heavy atom would put deposition further downhill. No rate or simulation uses it. Against the tabulated enthalpies of 12 reductions of gaseous halides and oxides by H₂, the mean absolute error was 0.46 eV (20% of the mean size) in ωB97M-V, 0.55 (23%) in ωB97M(2) and 0.35 (15%) in CCSD(T). So ωB97M-V missed our pass mark (0.5 eV and 15%). On the 26 reactions by which the slabs' methods were checked, the mean absolute error was 0.72 eV (21% of the mean size) in ωB97M-V, 0.85 (25%) in ωB97M(2) and 0.32 (9.4%) in CCSD(T). On the 3 that burn ligands, the mean absolute error was 1.68 eV (2.7% of the mean size) in ωB97M-V, 1.68 (2.7%) in ωB97M(2) and 0.32 (2.1%) in CCSD(T) (on the 1 that gave a value). No scored case had Rh or Ir.", "enthalpy_at_25_°C_eV": {"CCSD(T)": -2.5, "ωB97M-V": -2.6, "ωB97M(2)": -2.28}}}, "doses": [{"dose": "RhCl3", "sum": "1/2 [RhCl3]2(g) + 2 Cl* + 3 H* → RhCl2* + 3 HCl(g)", "steps": [{"step": "[RhCl3]2(g) → 2 RhCl3*", "times": "1/2", "rev-vdW-DF2": [-7.37, 0.0, 3.6, 3.5, 3.3], "r²SCAN+rVV10": [-7.99, 0.0, 3.6, 3.5, 3.4], "optB88-vdW": [-7.3, 0.0, 3.6, 3.5, 3.3], "RPBE": [-4.77, 0.0, 2.7, 0.6, -0.9]}, {"step": "RhCl3* + H* → RhCl2* + HCl*", "times": "3", "note": "Its top isn't a converged saddle, but is held where a learned potential's was.", "rev-vdW-DF2": [0.59, 0.67, 5.7, 7.0, 8.0], "r²SCAN+rVV10": [0.86, 0.95, 2.8, 4.6, 5.9], "optB88-vdW": [0.53, 0.61, 6.3, 7.5, 8.4], "RPBE": [0.2, 0.37, 8.9, 9.7, 10.2], "log10_prefactor": 12.9}, {"step": "RhCl2* + Cl* → RhCl3*, with no saddle by assumption", "times": "2", "note": "Many starts of RhCl3* fell apart as they relaxed on the learned potential PET-MAD, so the simulation lets it split and rejoin with no saddle, beside any path that has one. DFT didn't test that.", "reaction_energy_eV": {"rev-vdW-DF2": 0.93, "r²SCAN+rVV10": 0.91, "optB88-vdW": 0.92, "RPBE": 0.97}}, {"step": "HCl* → HCl(g)", "times": "3", "rev-vdW-DF2": [0.25, 0.25, 11.3, 11.6, 11.9], "r²SCAN+rVV10": [0.26, 0.26, 11.2, 11.6, 11.8], "optB88-vdW": [0.28, 0.28, 10.9, 11.4, 11.6], "RPBE": [-0.01, 0.0, 13.0, 13.1, 13.1], "log10_prefactor": 13.9}]}, {"dose": "H2", "sum": "RhCl2* + 3/2 H2(g) → Rh(s) + 2 Cl* + 3 H*", "steps": [{"step": "RhCl2* → RhCl* + Cl*", "rev-vdW-DF2": [0.22, 0.35, 9.3, 10.0, 10.4], "r²SCAN+rVV10": [0.18, 0.36, 9.3, 9.9, 10.4], "optB88-vdW": [0.2, 0.33, 9.6, 10.2, 10.6], "RPBE": [0.19, 0.33, 9.6, 10.2, 10.6], "bonds_at_the_saddle": "Rh–Cl 2.99 Å", "log10_prefactor": 13.1}, {"step": "H2(g) → H2*", "times": "3/2", "rev-vdW-DF2": [-0.52, 0.0, 5.8, 5.7, 5.7], "r²SCAN+rVV10": [-0.71, 0.0, 5.8, 5.7, 5.7], "optB88-vdW": [-0.41, 0.0, 5.8, 5.7, 5.7], "RPBE": [-0.3, 0.0, 5.8, 5.7, 5.7]}, {"step": "RhCl* → Rh* + Cl*", "rev-vdW-DF2": [-0.08, 0.11, 11.4, 11.6, 11.8], "r²SCAN+rVV10": [-0.1, 0.11, 11.5, 11.7, 11.8], "optB88-vdW": [-0.09, 0.1, 11.5, 11.7, 11.8], "RPBE": [-0.07, 0.12, 11.4, 11.6, 11.7], "bonds_at_the_saddle": "Rh–Cl 2.81 Å", "log10_prefactor": 12.6}, {"step": "H2* → 2 H*", "times": "3/2", "rev-vdW-DF2": [-0.47, 0.01, 13.0, 13.1, 13.1], "r²SCAN+rVV10": [-0.49, 0.0, 13.0, 13.1, 13.1], "optB88-vdW": [-0.45, 0.03, 13.0, 13.1, 13.1], "RPBE": [-0.43, 0.02, 13.0, 13.1, 13.1], "bonds_at_the_saddle": "H–H 1.18 Å", "log10_prefactor": 13.2}, {"step": "Rh* → Rh(s)", "reaction_energy_eV": {"rev-vdW-DF2": -1.04, "r²SCAN+rVV10": -1.07, "optB88-vdW": -0.93, "RPBE": -0.76}}]}]}, "competing_reactions": {"fastest_steps_of_each_reactant_and_ligand": {"RhCl3*": [{"step": "RhCl3* + Al* → RhCl2* + AlCl*", "note": "Its lowest proposed path had no saddle. Any further barrier is the height of a pose on that path over the lowest one.", "rev-vdW-DF2": [-1.7, 0.0, 13.0, 13.1, 13.1], "r²SCAN+rVV10": [-1.72, 0.0, 13.0, 13.1, 13.1], "optB88-vdW": [-1.74, 0.0, 13.0, 13.1, 13.1], "RPBE": [-2.14, 0.0, 13.0, 13.1, 13.1], "log10_prefactor": 13.1}, {"step": "RhCl3* → RhCl2* + Cl*", "rev-vdW-DF2": [-0.93, 0.08, 11.8, 11.9, 12.0], "r²SCAN+rVV10": [-0.91, 0.24, 10.1, 10.5, 10.8], "optB88-vdW": [-0.92, 0.06, 12.0, 12.1, 12.2], "RPBE": [-0.97, 0.05, 12.1, 12.2, 12.2], "bonds_at_the_saddle": "Rh–Cl 3.06 Å", "log10_prefactor": 12.6}, {"step": "AlCl3* + RhCl3* → AlCl4* + RhCl2*", "note": "In DFT further bonds parted beyond its top.", "rev-vdW-DF2": [-0.51, 0.0, 11.9, 11.9, 11.9], "r²SCAN+rVV10": [-0.47, 0.19, 9.8, 10.2, 10.4], "optB88-vdW": [-0.59, 0.0, 12.3, 12.2, 12.1], "RPBE": [-0.68, 0.3, 8.7, 9.2, 9.6], "bonds_at_the_saddle": "Rh–Cl 3.34 Å, Al–Cl 2.51 Å", "log10_prefactor": 11.9}, {"step": "RhCl3* → RhCl3(g)", "rev-vdW-DF2": [4.64, 4.64, -30.7, -22.3, -16.4], "r²SCAN+rVV10": [4.97, 4.97, -34.2, -25.2, -18.9], "optB88-vdW": [4.6, 4.6, -30.3, -21.9, -16.1], "RPBE": [3.01, 3.01, -13.3, -7.9, -4.2], "log10_prefactor": 18.5}], "AlCl3*": [{"step": "AlCl3* → AlCl2* + Cl*", "rev-vdW-DF2": [-0.16, 0.0, 12.9, 12.9, 12.8], "r²SCAN+rVV10": [-0.18, 0.0, 13.0, 13.1, 13.1], "optB88-vdW": [-0.12, 0.02, 12.5, 12.5, 12.6], "RPBE": [-0.13, 0.06, 12.2, 12.3, 12.3], "bonds_at_the_saddle": "Al–Cl 2.92 Å", "log10_prefactor": 12.9}, {"step": "AlCl3* + RhCl3* → AlCl4* + RhCl2*", "values": "as above"}, {"step": "AlCl3* → AlCl3(g)", "rev-vdW-DF2": [1.94, 1.94, -3.5, -0.1, 2.3], "r²SCAN+rVV10": [2.15, 2.15, -5.7, -1.9, 0.7], "optB88-vdW": [1.94, 1.94, -3.5, -0.1, 2.2], "RPBE": [0.94, 0.94, 7.1, 8.6, 9.7], "log10_prefactor": 16.9}], "H2*": [{"step": "H2* → 2 H*", "values": "as above"}, {"step": "H2* → H2(g)", "rev-vdW-DF2": [0.52, 0.52, 9.4, 10.3, 10.9], "r²SCAN+rVV10": [0.71, 0.71, 7.3, 8.5, 9.4], "optB88-vdW": [0.41, 0.41, 10.5, 11.2, 11.6], "RPBE": [0.3, 0.3, 11.7, 12.1, 12.5], "log10_prefactor": 14.8}, {"step": "H2* + Cl* → HCl* + H*", "rev-vdW-DF2": [1.04, -0.2, 2.1, 3.8], "r²SCAN+rVV10": [1.28, 1.51, -2.3, 0.4, 2.3], "optB88-vdW": [1.0, 1.3, 0.0, 2.3, 3.9], "RPBE": [0.75, 1.22, 0.8, 3.0, 4.5], "bonds_at_the_saddle": "H–H 1.25 Å, H–Cl 1.46 Å", "log10_prefactor": 13.7}]}, "the_precursor_alone": {"about": "One dose and purge of the precursor on the clean face at 400 °C, in rev-vdW-DF2's simulation.", "gases_given_off_less_taken_up_per_nm2": {"Cl2(g)": 7500, "[RhCl3]2(g)": -2000, "RhCl3(g)": -1000, "AlCl3(g)": 7.5, "Cl(g)": 0.049}, "left_on_each_nm2": {"Cl*": 7.9, "Rh*": 0.53}, "doubt": "For its gases to leave at 400 °C, the model's crowding has to weaken their binding: Cl2's by at least 2.0 eV. On a real face they may stay, or react in another way.", "one_of_its_routes": "[RhCl3]2(g) → 2 Rh(s) + 3 Cl2(g)", "steps": [{"step": "[RhCl3]2(g) → 2 RhCl3*", "values": "as above"}, {"step": "RhCl3* → RhCl2* + Cl*, with no saddle by assumption", "times": "2", "note": "Many starts of RhCl3* fell apart as they relaxed on the learned potential PET-MAD, so the simulation lets it split and rejoin with no saddle, beside any path that has one. DFT didn't test that.", "reaction_energy_eV": {"rev-vdW-DF2": -0.93, "r²SCAN+rVV10": -0.91, "optB88-vdW": -0.92, "RPBE": -0.97}}, {"step": "RhCl2* → RhCl* + Cl*", "times": "2", "values": "as above"}, {"step": "RhCl* → Rh* + Cl*", "times": "2", "values": "as above"}, {"step": "2 Cl* → Cl2(g)", "times": "3", "note": "No minimum was found for Cl2*, whose pieces stand for it.", "rev-vdW-DF2": [4.26, 4.26, -29.3, -21.6, -16.1], "r²SCAN+rVV10": [4.77, 4.77, -34.7, -26.0, -19.9], "optB88-vdW": [4.27, 4.27, -29.4, -21.6, -16.2], "RPBE": [3.41, 3.41, -20.3, -14.1, -9.8], "log10_prefactor": 15.9}, {"step": "Rh* → Rh(s)", "times": "2", "values": "as above"}]}, "by_thermodynamics": {"about": "Each reactant's most favourable overall reaction by itself or with the film, whatever its rate, among the calculated solids and this network's gases, by rev-vdW-DF2's free energy at 300 °C.", "RhCl3": {"reaction": "2 RhAl(s) + [RhCl3]2(g) → 4 Rh(s) + [AlCl3]2(g)", "electronic energy, and free energy at 200, 300 and 400 °C with each gas at 1 bar, in eV": {"rev-vdW-DF2": [-6.39, -6.21, -6.18, -6.15], "r²SCAN+rVV10": [-6.32, -6.14, -6.11, -6.08], "optB88-vdW": [-6.55, -6.38, -6.35, -6.32], "RPBE": [-5.63, -5.46, -5.42, -5.39]}, "agreement": "The functionals agree on the sign at 300 °C, where they differ by up to 0.93 eV, or 15% of its mean size."}, "AlCl3": {"reaction": "AlCl3(g) → 1/2 [AlCl3]2(g)", "electronic energy, and free energy at 200, 300 and 400 °C with each gas at 1 bar, in eV": {"rev-vdW-DF2": [-0.63, -0.22, -0.14, -0.06], "r²SCAN+rVV10": [-0.72, -0.3, -0.23, -0.15], "optB88-vdW": [-0.65, -0.24, -0.16, -0.08], "RPBE": [-0.46, -0.05, 0.03, 0.11]}, "agreement": "The functionals disagree on the sign at 300 °C, where they differ by up to 0.26 eV, or 186% of its mean size."}, "H2": "none"}, "decomposition_in_the_gas": {"method": "Single points in Gaussian bases in our DFT code, on PBE0-D3(BJ) structures, for the single steps that a search with the learned potential OrbMol-v2 found likeliest. Saddles have transition-state theory's rates, and bonds that break without one a ceiling, from rejoining at every collision. The rates are for 10 Pa of the vapour in 100 Pa of N2, and are forward ones alone, so less is lost where the products rejoin. Surfaces, chains and routes of several steps aren't counted, and can be far faster. Against 5 measured rates of silanes' and aluminium alkyls' eliminations at high pressure, the rates were off by a mean factor of 18.1 in ωB97M-V, 19.8 in PBE0-D3(BJ) and 86.0 in r²SCAN-D4. As free-energy barriers, in ωB97M-V, 8 differences between them of over 0.2 eV (0.68 on average) were 29% off, and 100% had the right sign. So ωB97M-V missed our pass mark (tenfold, with differences under 50% off and 85% right in sign). No transition metal's rate was checked, nor the slowing at low pressure. These rates aren't in the simulation.", "RhCl3": {"fastest_at_400_°C": "RhCl3 → RhCl2 + Cl", "doubts": ["These are the rates of the route through single RhCl3 alone, and neither the vapour's rate nor a ceiling on it: at 300 °C it's mostly oligomers, which may decompose far faster by themselves.", "Some of these results are doubtful; see the notes after them."], "log10 of the calculated channels' forward rate per second at 200, 300 and 400 °C": {"ωB97M-V": [-12.2, -7.0, -3.5], "PBE0-D3(BJ)": [-12.3, -7.2, -3.6], "r²SCAN-D4": [-15.4, -9.7, -5.8], "ωB97M(2)": [-15.4, -9.7, -5.7], "CCSD(T)": [-13.5, -8.1, -4.4]}, "notes_on_the_results": {"doubts": ["The splitting of Rh2Cl6 isn't counted as decomposition. In ωB97M-V, under 0.1% of the formula units in 10 Pa are single RhCl3 at 100 °C, and 17.1% at 400 °C. The total lacks their reactions with each other, and the oligomers' own channels.", "The fastest channel, RhCl3 → RhCl2 + Cl, needs a change of spin, so its real rate may be lower by many powers of ten."]}}, "AlCl3": {"fastest_at_400_°C": "AlCl3 → AlCl2 + Cl", "log10 of a ceiling on the calculated channels' forward rate per second at 200, 300 and 400 °C": {"ωB97M-V": [-40.4, -30.4, -24.0], "PBE0-D3(BJ)": [-38.6, -28.8, -22.6], "r²SCAN-D4": [-38.8, -29.1, -22.9], "ωB97M(2)": [-39.3, -29.6, -23.4], "CCSD(T)": [-39.3, -29.6, -23.4]}, "notes_on_the_results": {"doubts": ["The splitting of Al2Cl6 isn't counted as decomposition. In ωB97M-V, 0.134% of the formula units in 10 Pa are single AlCl3 at 100 °C, and 99.8% at 400 °C. The total lacks their reactions with each other, and the oligomers' own channels."]}}, "H2": {"fastest_at_400_°C": "H2 → 2 H", "log10 of a ceiling on the calculated channels' forward rate per second at 200, 300 and 400 °C": {"ωB97M-V": [-39.8, -31.6, -25.8], "PBE0-D3(BJ)": [-38.0, -30.1, -24.5], "r²SCAN-D4": [-39.4, -31.3, -25.6], "ωB97M(2)": [-39.8, -31.6, -25.8], "CCSD(T)": [-40.2, -31.9, -26.1]}}}}, "simulated_growth": {"about": "Simulated every 25 °C. Growth is the metal's atoms a nm² in the last cycle, and counts from 0.15. It's unlimited, as in chemical vapour deposition, if it's over 30 or if a dose of the precursor by itself still deposits over a quarter as much after 200 to 1,900 s of it, on the shared steps, which lack any traps or routes that this cycle's add. That deposit may then still be changing, by tenfold or more. What one reactant deposits otherwise is named at about that share, and etching is a net loss of the metal. Such rates assume an endless supply of gas. Self-limited growth needn't be saturated, since the cycle may clear the residues that stop a reactant by itself. A window is where growth is self-limited, the metal's share of the deposit is within 9 at.% of the film's, the precursor doesn't go on depositing with its residues, and no foreign solid is named. One is named only if it's favoured at the end of every dose (in unlimited growth, of the precursor's), among the elements and the incomplete set of compounds, nearly all binary, that were calculated. The face also has to hold over one atom a nm² of each of its foreign elements, even if only in whole ligands, so a solid may be favoured within a window too. Of several, the one that gains most for each of its atoms is named, though another may be more stable. Where the cycles swing, and no solid passes that test in all of them, one that passes it in over half of them is named. All four functionals put every checked deposition from a halide, a carbonyl or RuO4 too far uphill, by about half of its enthalpy's mean size, so a lack of growth, or etching, may be false even where they agree.", "doubt": "Any metal from the precursor by itself grows at this compound face's rates, though it would soon cover the face, so such growth may be false. In rev-vdW-DF2, if it is as volatile as RhI3, RhCl3's dose is over 10,000 times its vapour pressure at 50 to 575 °C, so it would probably just condense there. The model doesn't let it, so any growth there may be false. Near or below the simulated amounts of Cl*, DFT's layers rebuild the face or react, so their saturation is unsure, and a real face may go on reacting.", "rev-vdW-DF2": {"outcomes": {"50 to 75 °C": "self-limited growth, off the film's composition", "100 to 125 °C": "no growth of RhAl", "150 to 650 °C": "unlimited growth, off the film's composition"}, "°C": [100, 150, 200, 250, 300, 350, 400], "Rh in a cycle": [0.045, 0.23, 2.5, 16, 150, 1000, 5000], "Al in a cycle": [0, 0, 0.073, 1.1, 0.15, 0.0066, 0], "Rh from the precursor alone": [0.021, 0.079, 0.93, 15, 150, 1000, 5000]}, "r²SCAN+rVV10": {"outcomes": {"50 °C": "no growth of RhAl", "75 to 250 °C": "self-limited growth, off the film's composition", "275 °C": "unlimited growth", "300 to 650 °C": "unlimited growth, off the film's composition"}, "°C": [100, 150, 200, 250, 300, 350, 400], "Rh in a cycle": [0.27, 0.2, 0.88, 1.9, 6.1, 44, 270], "Al in a cycle": [0, 0, 0, 1.1, 2.8, 0.81, 0.14], "Rh from the precursor alone": [0, 0.029, 0.019, 0.38, 4.6, 42, 260], "where_the_layer_swings_from_cycle_to_cycle_so_that_the_last_ones'_mean_is_given": "275 °C", "at_50_°C_where_the_cycles_give_no_growth": {"left_on_each_nm2": {"H*": 5.9, "RhCl2*": 3.4, "AlCl4*": 3.1}, "most_limiting_step": "RhCl2* → RhCl* + Cl*, in the dose and purge of H2. Its barrier on the bare face is 0.36 eV. Made ten times faster both ways, it raises the growth a few cycles later from 0.0011 to 0.0088, the most of 10 tried that pile up no residue. Over the last 20 of 200 more cycles the mean growth is 0.0086 with that haste, and 0.0011 without."}}, "optB88-vdW": {"outcomes": {"50 to 150 °C": "no growth of RhAl", "175 to 650 °C": "unlimited growth, off the film's composition"}, "°C": [100, 150, 200, 250, 300, 350, 400], "Rh in a cycle": [0.013, 0.076, 1.2, 9.9, 91, 640, 3200], "Al in a cycle": [0, 0, 0, 0.47, 0.23, 0.011, 0], "Rh from the precursor alone": [0, 0.02, 0.48, 8.3, 89, 640, 3200], "at_150_°C_where_the_cycles_give_no_growth": {"left_on_each_nm2": {"Cl*": 7.9, "AlCl4*": 3.0, "AlCl3*": 0.16, "Rh*": 0.067}, "most_limiting_step": "Cl* + H* → HCl*, in the dose and purge of H2. Its barrier on the bare face is 1.56 eV. Made ten times faster both ways, it raises the growth a few cycles later from 0.076 to 0.36, the most of 4 tried that pile up no residue. Over the last 20 of 200 more cycles the mean growth is 0.36 with that haste, and 0.076 without."}}, "RPBE": {"outcomes": {"50 °C": "no growth of RhAl", "75 to 100 °C": "self-limited growth, off the film's composition", "125 to 650 °C": "unlimited growth, off the film's composition"}, "°C": [100, 150, 200, 250, 300, 350, 400], "Rh in a cycle": [0.72, 3.1, 35, 250, 1300, 4900, 14000], "Al in a cycle": [0, 0, 0, 0, 0, 0, 0], "Rh from the precursor alone": [0.064, 2.1, 33, 250, 1300, 4900, 14000], "at_50_°C_where_the_cycles_give_no_growth": {"left_on_each_nm2": {"Cl*": 7.8, "AlCl4*": 0.78, "Rh*": 0.11}, "most_limiting_step": "Cl* + H* → HCl*, in the dose and purge of H2. Its barrier on the bare face is 1.42 eV. Made ten times faster both ways, it raises the growth a few cycles later from 0.045 to 0.36, the most of 4 tried that pile up no residue. Over the last 20 of 200 more cycles the mean growth is 0.36 with that haste, and 0.045 without."}}, "rev-vdW-DF2, if every adsorbate crowds every other": {"50 to 150 °C": "no growth of RhAl", "175 to 650 °C": "unlimited growth, off the film's composition"}, "rev-vdW-DF2, if a metal atom can join or leave the film with one halogen, as at a kink": {"50 °C": "self-limited growth, off the film's composition", "75 to 125 °C": "no growth of RhAl", "150 to 650 °C": "unlimited growth, off the film's composition"}}, "one_simulated_cycle": {"about": "Cycle 100 of rev-vdW-DF2's simulation at 75 °C, on each nm². Only the largest amounts are given.", "doses": [{"dose": "RhCl3", "gases_given_off_less_taken_up": {"HCl(g)": 0.43, "[RhCl3]2(g)": -0.076}, "left_after_its_purge": {"Cl*": 7.6, "AlCl4*": 3.1, "RhCl2*": 0.15}, "change_in_solids": {}}, {"dose": "AlCl3", "gases_given_off_less_taken_up": {}, "left_after_its_purge": {"Cl*": 7.6, "AlCl4*": 3.1, "RhCl2*": 0.15}, "change_in_solids": {}}, {"dose": "H2", "gases_given_off_less_taken_up": {"H2(g)": -0.23, "HCl(g)": 0.023, "AlCl3(g)": 0.0058}, "left_after_its_purge": {"Cl*": 7.9, "AlCl4*": 3.1, "H*": 0.44}, "change_in_solids": {"Rh(s)": 0.15}}]}, "simulated_window_up_to_400_°C": {"rev-vdW-DF2": "none", "r²SCAN+rVV10": "none", "optB88-vdW": "none", "RPBE": "none", "agreement": "No functional has one.", "rev-vdW-DF2, if every adsorbate crowds every other": "none", "rev-vdW-DF2, if a metal atom can join or leave the film with one halogen, as at a kink": "none", "self-limited growth, without the window's other conditions": {"rev-vdW-DF2": "50 to 75 °C", "r²SCAN+rVV10": "75 to 250 °C", "optB88-vdW": "none", "RPBE": "75 to 100 °C"}}}